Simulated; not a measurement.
{"formula": "Y2Zn3Ge", "space_group": "Fmmm", "property": "plasma frequency and Fermi velocity", "method": {"name": "r²SCAN", "program": "The DFT code and BoltzTraP2 26.3.1", "known_error": "In our tests on 28 metals, its plasma frequencies missed the measured ones by 13% in the median and were mostly too high, most of all in the magnets Fe and FeSn, at 1.7 and 2.6 times the measured."}, "notes": ["BoltzTraP2 interpolated the bands from 1045 irreducible k-points. The sums over the Fermi surface are at 300 K, without spin–orbit coupling. The plasma frequency is Drude's, unscreened. All electrons are taken to have one mean free path λ, which isn't calculated. Correlations that make electrons heavier are left out."], "structure": {"cell": {"a": 7.387, "b": 8.637, "c": 14.954}, "sites": [["Y", "8f", 0.25, 0.25, 0.25], ["Y", "8g", 0.249, 0, 0], ["Zn", "8i", 0, 0, 0.1651], ["Zn", "16m", 0, 0.2492, 0.0823], ["Ge", "8i", 0, 0, 0.3333]], "relaxed_in": "r²SCAN", "starting_structure": "a calculated one from the Alexandria database"}, "values": {"plasma_frequency_eV": 3.51, "rms_fermi_velocity_1e5_m_per_s": 4.09, "resistivity_times_mean_free_path_1e-16_ohm_m2": 17.7, "lowest_plasma_frequency_eV": 2.96, "highest_plasma_frequency_eV": 3.99, "resistivity_times_mean_free_path_along_best_axis_1e-16_ohm_m2": 13.4, "resistivity_times_mean_free_path_along_worst_axis_1e-16_ohm_m2": 25.3}, "ground_state": {"method": "r²SCAN", "program": "dft", "energy_above_hull_meV_per_atom": 20, "magnetic_order": "none"}, "notes_on_the_results": {"notes": ["The plasma frequency is 3.99 eV along a, 3.51 along b and 2.96 along c, with a root mean square of 3.51. On their own k-mesh, these sums have 0.56 states per eV and atom at the Fermi level.", "The resistivity times λ is 13.4 × 10⁻¹⁶ Ω m² along a, 18.1 along b and 25.3 along c, with a harmonic mean of 17.7."]}, "run_times": {"this_property": ["r²SCAN single point with band energies, 7 runs (12 atoms, 192 k-points): from 10 s (bands at 65 k-points) to 38 s (bands at 1,045 k-points) on 16 vCPUs (AMD EPYC), summing to 2.7 min.", "BoltzTraP2, band interpolation and Boltzmann transport, 4 runs (12 atoms, 6 bands): from 2 s (65 irreducible k-points) to 7 s (1,045 irreducible k-points) on 4 vCPUs (AMD EPYC), summing to 14 s.", "Together these used 44 vCPU-minutes."]}}